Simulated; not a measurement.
{"formula": "PbBi2Nb2O9", "space_group": "Cmc2_1", "property": "refractive index and optical absorption", "method": {"name": "r²SCAN by independent particles, moved to HSE06's gap, without excitons, local fields, phonons or spin–orbit coupling", "program": "dft", "known_error": "In our tests on 54 crystals with direct gaps over 1.2 eV, it missed the refractive index measured below the gap by 3% on average, while Abbe numbers were about a quarter too high, and absorption near the edge was often only half the measured."}, "notes": ["If p, d or f levels of Pb and Bi form a band edge, spin–orbit coupling mixes them, which can brighten a weak or forbidden transition, though not one that parity forbids, and can shrink the spread between polarisations.", "The onsets share the error of HSE06's gap. In our tests on 25 oxides of early transition metals to which it gave 2 to 4 eV, HSE06 missed the measured gap, mostly an edge of absorption, by 0.4 eV on average, and was usually too wide."], "caution": "Some of these results are doubtful; see the notes after them.", "structure": {"cell": {"a": 24.987, "b": 5.599, "c": 5.64}, "sites": [["Pb", "4a", 0, 0.2457, 0], ["Bi", "8b", 0.2001, 0.2788, 0.062], ["Nb", "8b", 0.0848, 0.2496, 0.4782], ["O", "4a", 0, 0.2095, 0.4309], ["O", "8b", 0.071, 0.4879, 0.7079], ["O", "8b", 0.0858, 0.0204, 0.1792], ["O", "8b", 0.158, 0.3081, 0.4372], ["O", "8b", 0.2498, 0.0199, 0.2608]], "relaxed_in": "r²SCAN", "starting_structure": "a calculated one from the Materials Project"}, "values": {"refractive_index_at_long_wavelengths": 2.34, "electronic_permittivity": 5.49, "refractive_index_at_589_nm": 2.43, "refractive_index_at_589_nm_by_polarisation": {"along a": 2.42, "along b": 2.45, "along c": 2.41}, "birefringence_at_long_wavelengths": 0.033, "birefringence_at_589_nm": 0.038, "abbe_number": 22, "onset_of_direct_absorption_at_1_per_μm_eV": 4.17, "onset_above_band_gap_eV": 0.72, "onset_of_direct_absorption_at_10_per_μm_eV": 4.66, "direct_absorption_at_589_nm_per_μm": 0, "efficiency_of_an_ideal_solar_cell_0.5_μm_thick_by_direct_absorption_percent": 0.0}, "measured": ["The measured optical gap is 2.88 eV, at an unstated temperature, by diffuse reflectance, on a powder, taken here to be of the form with space group Cmc2_1 (Kim et al., Journal of the American Chemical Society, 2004).", "A measured optical gap includes the effect of vibrations, which usually narrow it, by as much as 1 eV in the widest gaps. The exciton's binding lowers it too, and only some calculations include that. It can lie above a calculated one where the gap is indirect or forbidden, or where it is read from a Tauc plot, which depends on the kind of transition that is assumed."], "ground_state": {"method": "r²SCAN", "program": "dft", "energy_above_hull_meV_per_atom": 0, "magnetic_order": "none"}, "notes_on_the_results": {"notes": ["Every transition is moved up by 0.85 eV, which makes the least direct gap 3.86 eV, as in HSE06. The band gap in HSE06 is 3.45 eV, and without phonons nothing is absorbed between the two.", "The transition across r²SCAN's least direct gap, at Γ, is weak: its Kane energy 2|p|²/m is 0.08 eV, as a mean over polarisations (0.01 along a, 0.00 along b and 0.23 along c). That is summed over the 2 transitions within about 0.03 eV of the lowest. The first transition at that point whose mean Kane energy is 1 eV or more lies 0.73 eV higher.", "Direct absorption that is under 1 per μm, but can still matter in a thick piece, begins at the least direct gap of 3.86 eV.", "Some polarisation reaches 1 per μm at 3.94 eV, and at 4.44 eV all of them do, a spread of 0.50 eV. By axis, it is first reached at 4.24 eV along a, 3.94 eV along b and 4.44 eV along c.", "Up to 11 eV, the mean ε₂, smoothed, has peaks of 10 at 5.8 eV and 6.9 at 8.5 eV.", "Spin–orbit coupling, which is left out, narrows the least direct gap by 0.09 eV, and may move the onsets by as much.", "The remaining notes are on the crystal's structure and ground state.", "Without spin–orbit coupling, a wide gap in r²SCAN of an oxide of Bi is typically within about 10% of the measured edge of absorption."]}, "run_times": {"this_property": ["HSE06 single point with band energies (28 atoms, 36 k-points, bands at 4 k-points): 1.8 min on 16 vCPUs (AMD EPYC).", "r²SCAN single point with independent-particle optics, 2 runs (28 atoms, 48 k-points): 62 s (1 k-point for the optics, 65 empty bands) and 16 min (105 empty bands) on 4 vCPUs (AMD EPYC).", "Together these used 98 vCPU-minutes."]}}